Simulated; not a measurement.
{"formula": "MnRu2Zn", "space_group": "P4/mmm", "property": "orbital make-up of the electronic states", "method": {"name": "r²SCAN, with Löwdin's projections of the states", "program": "our DFT code", "known_error": "In our tests on 61 crystals, our DFT code and VASP agreed within 0.05 eV on a centre and 1 point on a share nine times in ten, but another choice of orbitals often changes a share by 10 to 60% of itself, and typically moves a centre by 0.1 eV, or by 0.3 for an early metal's d and 0.7 for a metal's p."}, "notes": ["Our DFT code projects the states on free atoms' orbitals, made orthogonal by Löwdin's method, and our own script averages over energy, so counts and shares are approximate.", "A shell's centre is the mean energy of the middle 80% of its filled states, over all its element's atoms, and its marks are the means around their 10% and 90% points. Its count includes its share of the bonds, so a formally empty shell has one too.", "In our tests against measurement (in arXiv:1505.05245 and arXiv:2007.11150), r²SCAN put the d states of Zn and Cd 1.6 to 3.2 eV too high.", "Energies are from the Fermi level, and states are counted down to −12 eV, or −17 for Zn 3d. A shell may have gaps between its marks, so its centre is a mean and needn't be a level. Weight in a distant band can pull a mark far out, and the centre too.", "Densities of states are of both spins, and are converged to about 5%, except beside narrow peaks and in dips. Those at the Fermi level are averaged over about 0.1 eV, so beside a steep edge they take in its tail.", "The rest of the states lies in shells that aren't named, such as most elements' outer s, or in no orbital, as between the atoms. Most metals' empty p shells aren't projected on, so their neighbours' counts and shares take in part of that weight.", "The remaining notes are on the crystal's structure and ground state.", "r²SCAN can give a metal moments that are too large, or that the real one lacks, and can choose the wrong order."], "values": {"filled_shells": {"Mn 3d": {"electrons_per_atom": 5.5, "centre_eV": -2.69, "lower_mark_eV": -4.5, "upper_mark_eV": -0.8}, "Ru 4d": {"electrons_per_atom": 7.5, "centre_eV": -2.34, "lower_mark_eV": -4.8, "upper_mark_eV": -0.5}, "Zn 3d": {"electrons_per_atom": 9.9, "centre_eV": -6.95, "lower_mark_eV": -7.2, "upper_mark_eV": -6.0}}, "states_at_the_fermi_level_per_eV_per_atom": 0.44, "mean_states_per_eV_per_atom_in_ranges_from_the_fermi_level": {"−1.5 to 0 eV": 1.22, "−0.3 to 0 eV": 0.74, "0 to 0.3 eV": 0.4, "0 to 1.5 eV": 0.62}, "shares_at_the_fermi_level_percent": {"Ru 4d": 60, "Mn 3d": 12, "Zn 3d": 1, "the rest": 26}, "states_at_the_fermi_level_per_eV_per_atom_of_its_element": {"Mn 3d": 0.21, "Ru 4d": 0.53, "Zn 3d": 0.022}}, "structure": {"cell": {"a": 2.966, "c": 6.039}, "sites": [["Mn", "1a", 0, 0, 0], ["Ru", "2h", 0.5, 0.5, 0.2432], ["Zn", "1b", 0, 0, 0.5]], "relaxed_in": "r²SCAN", "starting_structure": "a calculated one from the Alexandria database"}, "ground_state": {"method": "r²SCAN", "program": "our DFT code", "energy_above_hull_meV_per_atom": 49, "magnetic_order": "antiferromagnetic"}, "notes_on_the_results": {"notes": ["Within 1.5 eV of the Fermi level the density of states, per eV and atom and averaged over about 0.1 eV, is highest (1.56) at the lower end of that range. Within 1.5 eV of the Fermi level it is lowest (0.37) at +0.10 eV."]}, "run_times": {"this_property": ["Our DFT code, r²SCAN single point with density of states (8 atoms, 432 k-points, 2,904-point k-mesh for the density of states, spin-polarised): 20 s on 16 vCPUs (AMD EPYC)."]}}